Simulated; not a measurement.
{"formula": "CuAlS2", "space_group": "I-42d", "property": "an insulator's quasiparticle gap, with spin–orbit coupling", "method": {"name": "G₀W₀ with spin–orbit coupling, starting from the crystal as relaxed in r²SCAN", "program": "dft", "run_in": "G₀W₀ with spin–orbit coupling", "as_run": ["G₀W₀ from r²SCAN, by the DFT code, on the structure that r²SCAN relaxed in the DFT code, with the screening's full dependence on frequency and without phonons. Each band edge is then moved as spin–orbit coupling moves it in r²SCAN."], "by_quantity": ["band gap, least direct gap: G₀W₀ from r²SCAN, plus r²SCAN's shift by spin–orbit coupling"], "in_general": "One step of many-body perturbation theory corrects the band edges, usually r²SCAN's. With elements beyond Ni, each then moves as spin–orbit coupling moves it in r²SCAN. Excitons and phonons are left out. On 23 heavy-atom crystals it missed measured gaps by 0.2 eV on average and 0.9 at worst, mostly too wide. Beyond those, CsF's was 0.8 too narrow. Those tests extrapolated the basis, where this calculation takes the DFT code's correction for it, and their errors needn't hold where compact d or f levels form a band edge. The DFT code calculates the quasiparticle levels, and r²SCAN's with and without the coupling. Our own scripts extrapolate the first in k-points, apply the DFT code's correction for the incomplete basis, interpolate them onto the crystal's denser bands, and add the coupling's effect.", "caveats": ["No parameter was fitted to measurement, but r²SCAN is G₀W₀'s usual start here because it came nearest to measured gaps in tests, which may have included this crystal."]}, "notes": ["G₀W₀ from r²SCAN, by the DFT code, on the structure that r²SCAN relaxed in the DFT code, with the screening's full dependence on frequency and without phonons. Each band edge is then moved as spin–orbit coupling moves it in r²SCAN."], "caution": "Some of these results are doubtful; see the notes after them.", "values": {"band_gap_by_G₀W₀_plus_r²SCAN's_shift_by_spin–orbit_coupling_in_eV": 3.31, "least_direct_gap_by_G₀W₀_plus_r²SCAN's_shift_by_spin–orbit_coupling_in_eV": 3.31, "excess_of_the_least_direct_gap_over_the_band_gap_by_G₀W₀_plus_r²SCAN's_shift_by_spin–orbit_coupling_in_eV": 0}, "structure": {"cell": {"a": 5.294, "c": 10.478}, "sites": [["Cu", "4a", 0, 0, 0], ["Al", "4b", 0, 0, 0.5], ["S", "8d", 0.2568, 0.25, 0.125]], "relaxed_in": "r²SCAN", "starting_structure": "a measured one from the Crystallography Open Database"}, "notes_on_the_results": {"notes": ["Band gap in G₀W₀, with spin–orbit coupling: 3.31 eV, direct, at Γ. Without the coupling the band gap is 3.32 eV. The steps and the error that follow are of that gap.", "In r²SCAN, G₀W₀'s two edge states lie 2.30 eV apart. With bare exact exchange in place of r²SCAN's exchange and correlation they would lie 12.3 eV apart, so screening takes back 9.0 eV. The quasiparticles' weights Z are 0.72 at the top and 0.80 at the bottom.", "Convergence: 32 k-points, with the screening and the empty bands cut off at 100 eV, give an unconverged 2.77 eV between the final edge states. Extrapolating the mesh, from 16 and 32 points, changes that by +0.04 eV. The DFT code's own correction for the incomplete basis, taken from two further runs on that finer mesh, one without it and one with it and with the program's own choice of bands and screening cutoff, changes those states' separation by +0.51 eV. The numerical error is about ±0.25 eV, mostly from the basis. That error's share from the basis isn't measured for this crystal, but is taken as 40% of the correction, and at least 0.25 eV.", "The compact d levels of Cu converge very slowly with the basis in GW, so where they form a band edge, the gap rests on the DFT code's correction for that basis, and may be off by a few tenths of an eV."], "on_the_method": {"caveats": ["The compact d levels of Cu converge very slowly with the basis in GW, so where they form a band edge, the gap rests on the DFT code's correction for that basis, and may be off by a few tenths of an eV.", "The numerical error is about ±0.25 eV, mostly from the basis. That error's share from the basis isn't measured for this crystal, but is taken as 40% of the correction, and at least 0.25 eV."], "uncertainty_of_the_calculation": {"band gap": "0.25 eV"}}}, "run_times": {"this_calculation": ["G₀W₀@r²SCAN quasiparticle energies with their ground state, 2 runs (8 atoms, 367 bands, 100 eV screening cutoff): 37 s (16 k-points) and 1.7 min (32 k-points) on 4 vCPUs (AMD EPYC).", "G₀W₀@r²SCAN quasiparticle energies without the basis correction, with their ground state (8 atoms, 32 k-points, 367 bands, 100 eV screening cutoff): 30 s on 4 vCPUs (Intel Xeon).", "G₀W₀@r²SCAN quasiparticle energies with the basis correction, with their ground state (8 atoms, 32 k-points, 237 bands, 101 eV screening cutoff): 26 s on 4 vCPUs (Intel Xeon).", "r²SCAN single point with band energies, 2 runs (8 atoms, 75 k-points): 4 s (bands at 6 k-points) and 5 s (bands at 1 k-point) on 4 vCPUs.", "r²SCAN+SOC single point with band energies (8 atoms, 75 k-points, with a search for the band edges over many further k-points): 17 s on 16 vCPUs (AMD EPYC).", "Together these used 18 vCPU-minutes."]}}